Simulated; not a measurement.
{"formula": "La2O3", "space_group": "Ia-3", "property": "a dopant's or impurity's charge states, levels and formation energy", "of": {"defect": "interstitial P"}, "series": ["Guests between the atoms in La2O3 (Ia-3)", "P between the atoms in different crystals"], "results": {"r²SCAN": {"method": {"name": "r²SCAN supercell at one k-point, searched from several starting structures in PBEsol, corrected for its size, and set against HSE06's band edges, with the energies of the states that are stable or nearly so from a larger supercell of 160 atoms", "program": "VASP 6.6.1 for the supercells and the alignment of the band edges, and our DFT code for the host's permittivities, gap in HSE06 and competing phases, with our own scripts for the search, the relaxations and the size correction", "known_error": "As it's run here, against 10 measured levels of interstitials (all in Si or Ge), this method was 0.08 eV off on average, or 7% of the gap (18% at worst), where guessing mid-gap is 27% off. Any that it didn't find in the gap (2) count as at its edge. That passed our mark. The tests of the method as it's run here weren't blind: the calculation, and our rules for which values count, were refined after results on those cases had been seen, though nothing was fitted to them. Formation energies were checked only for 8 interstitial 3d metals in Si, and were 0.43 eV (16%) from measured ones on average, and mostly too low.", "formation_energies": "They are VASP's, all lowered by 0.04 eV, which is our DFT code's difference from it on single points at a charge of +3, each with its own elements. That is because VASP's PAW files here are lighter."}, "values": {"host_band_gap_in_HSE06_eV": 4.92, "stable_charges": [5, 3, 1, -1, -3], "transition_levels": [{"charges": "+5/+3", "above_valence_band_eV": 2.37, "below_conduction_band_eV": 2.56}, {"charges": "+3/+1", "above_valence_band_eV": 3.11, "below_conduction_band_eV": 1.82}, {"charges": "+1/-1", "above_valence_band_eV": 3.23, "below_conduction_band_eV": 1.69}, {"charges": "-1/-3", "above_valence_band_eV": 3.53, "below_conduction_band_eV": 1.4}], "formation_energy_with_fermi_level_at_valence_band_top_eV": {"+5": -11.07, "+4": -7.87, "+3": -6.34, "+2": -2.63, "+1": -0.12, "0": 3.48, "-1": 6.35, "-2": 10.24, "-3": 13.41}, "formation_energy_with_fermi_level_in_mid_gap_eV": 1.05, "growth_for_these_energies": {"favours_the_defect": "most", "chemical_potentials_from_elements_at_0_K_eV": {"P": -0.62}, "in_equilibrium_with": ["solid La₄P₃O₄ (structure by analogy)", "solid La₃O₃(PO₄) from the Materials Project"]}, "capture_of_a_carrier": {"charge_before": -1, "captures": "hole", "zero_phonon_line_eV": 2.87, "relaxation_energy_eV": 1.46, "mean_phonon_energy_meV": null, "huang_rhys_factor": null, "classical_barrier_to_nonradiative_capture_eV": null, "emission_peak_if_radiative_eV": 1.41, "emission_width_at_300_K_eV": null}}, "bader_charges": {"method": "Bader's partition of r²SCAN's density in our DFT code, on VASP's structures and spins, in units of e. They are usually much smaller than formal charges.", "by_the_cell's_charge": {"+5": {"guest": 3.88, "nearest_neighbours": [{"element": "O", "count": 4, "mean_charge": -1.57, "in_the_perfect_crystal": -1.4}]}, "+3": {"guest": 2.31, "nearest_neighbours": [{"element": "O", "count": 3, "mean_charge": -1.54, "in_the_perfect_crystal": -1.4}]}, "+1": {"guest": 0.87, "nearest_neighbours": [{"element": "O", "count": 2, "mean_charge": -1.49, "in_the_perfect_crystal": -1.4}]}, "−1": {"guest": -0.5, "nearest_neighbours": [{"element": "O", "count": 1, "mean_charge": -1.44, "in_the_perfect_crystal": -1.4}]}, "−3": {"guest": -1.62, "nearest_neighbours": [{"element": "La", "count": 3, "mean_charge": 1.94, "in_the_perfect_crystal": 2.1}, {"element": "O", "count": 2, "mean_charge": -1.37, "in_the_perfect_crystal": -1.4}]}}}, "second_code": {"method": "Our DFT code repeated the stable states in r²SCAN as single points on VASP's structures and spins, with its own PAW files and its own energies of the elements. It then searched each for a lower electronic state, with the spin free and the atoms held. The structures, the band edges, any change in a larger supercell and any hydrogen-like estimate are taken from the first calculation, so those aren't checked.", "levels_above_valence_band": {"(+5/+3)": {"VASP_eV": 2.37, "dft_eV": 2.37, "difference_as_percent_of_the_gap": 0.1}, "(+3/+1)": {"VASP_eV": 3.11, "dft_eV": 3.12, "difference_as_percent_of_the_gap": 0.2}, "(+1/−1)": {"VASP_eV": 3.23, "dft_eV": 3.23, "difference_as_percent_of_the_gap": 0.0}, "(−1/−3)": {"VASP_eV": 3.53, "dft_eV": 3.51, "difference_as_percent_of_the_gap": -0.4}}, "formation_energy_from_the_elements_in_mid_gap": {"VASP_eV": 0.47, "dft_eV": 0.43, "difference_as_percent": -8.0}, "search_by_charge": {"+5": "It found no state more than 0.05 eV lower.", "+3": "It found no state more than 0.05 eV lower.", "+1": "It found no state more than 0.05 eV lower.", "−1": "It found no state more than 0.05 eV lower.", "−3": "It found no state more than 0.05 eV lower."}}, "g0w0": {"method": "Our DFT code ran G₀W₀ from r²SCAN, without spin–orbit coupling, on the host's own cell, with a k-mesh of 2×2×2, and on the defect's closed shells, with the supercell's 80 sites and one k-point. A closed shell's quasiparticle gives the level with the atoms held, and our own code corrects that for the cell's size, taking its charge as a point. VASP's energy of the relaxation that follows is added where an electron leaves, and subtracted where one arrives. A level that takes several electrons at once is the mean of its steps. These levels weren't converged in the cell's size or checked against measurements, and a d or f level can depend strongly on the functional from which G₀W₀ starts.", "host's_gap_eV": 5.26, "levels": {"(+3/+1)": {"r²SCAN's_level_as_percent_of_HSE06's_gap": 63, "no_value_in_G₀W₀": "Some of the charge went to a band."}, "(−1/−3)": {"r²SCAN's_level_as_percent_of_HSE06's_gap": 72, "G₀W₀'s_level_above_its_valence_band_eV": 3.84, "as_percent_of_its_gap": 73, "steps": [{"from_charge": -1, "to_charge": -2, "G₀W₀'s_level_with_the_atoms_held_eV": 5.48, "r²SCAN's_relaxation_energy_eV": 1.13, "change_in_a_larger_supercell_eV": -0.06}, {"from_charge": -3, "to_charge": -2, "G₀W₀'s_level_with_the_atoms_held_eV": 2.58, "r²SCAN's_relaxation_energy_eV": 0.95, "change_in_a_larger_supercell_eV": -0.15}]}}}}, "HSE06": {"method": {"name": "HSE06 supercell at one k-point, with the atoms relaxed from where r²SCAN left them after a search in PBEsol, and corrected for its size, with r²SCAN's changes of energy in a larger supercell of 160 atoms", "program": "Our DFT code, after the semilocal runs in VASP 6.6.1, with our own scripts for the search, the relaxations and the size correction", "known_error": "As it's run here, against 9 measured levels of interstitials (all in Si or Ge), this method was 0.13 eV off on average, or 12% of the gap (28% at worst), where guessing mid-gap is 26% off. Any that it didn't find in the gap (2) count as at its edge. That missed our pass mark, since it lacked over a fifth of the levels. It gave no value for 1 more. The tests of the method as it's run here weren't blind: the calculation, and our rules for which values count, were refined after results on those cases had been seen, though nothing was fitted to them."}, "values": {"host_band_gap_eV": 4.94, "stable_charges": [5, 3, 1, -1, -3], "transition_levels": [{"charges": "+5/+3", "above_valence_band_eV": 2.6, "below_conduction_band_eV": 2.35}, {"charges": "+3/+1", "above_valence_band_eV": 3.16, "below_conduction_band_eV": 1.79}, {"charges": "+1/-1", "above_valence_band_eV": 3.34, "below_conduction_band_eV": 1.61}, {"charges": "-1/-3", "above_valence_band_eV": 3.63, "below_conduction_band_eV": 1.32}]}}, "DD-RSH-CAM": {"method": {"name": "DD-RSH-CAM supercell at one k-point, with the atoms relaxed from where r²SCAN left them after a search in PBEsol, and corrected for its size, with r²SCAN's changes of energy in a larger supercell of 160 atoms", "program": "Our DFT code, after the semilocal runs in VASP 6.6.1, with our own scripts for the search, the relaxations and the size correction", "known_error": "As it's run here, against 9 measured levels of interstitials (all in Si or Ge), this method was 0.23 eV off on average, or 20% of the gap (54% at worst), and mostly too high, where guessing mid-gap is 26% off. Any that it didn't find in the gap (2) count as at its edge. That missed our pass mark, since it lacked over a fifth of the levels. It gave no value for 1 more. The tests of the method as it's run here weren't blind: the calculation, and our rules for which values count, were refined after results on those cases had been seen, though nothing was fitted to them."}, "values": {"host_band_gap_eV": 6.22, "stable_charges": [5, 3, 1, -1, -3], "transition_levels": [{"charges": "+5/+3", "above_valence_band_eV": 3.81, "below_conduction_band_eV": 2.41}, {"charges": "+3/+1", "above_valence_band_eV": 4.15, "below_conduction_band_eV": 2.06}, {"charges": "+1/-1", "above_valence_band_eV": 4.3, "below_conduction_band_eV": 1.92}, {"charges": "-1/-3", "above_valence_band_eV": 4.58, "below_conduction_band_eV": 1.64}]}}}, "agreement": "The functionals r²SCAN, HSE06 and DD-RSH-CAM agree that this defect can turn positive (a donor level) or negative (an acceptor level), and that it is stable at a charge of +5, +3, +1, −1 and −3. A level counts here however deep it is, and needn't dope the crystal. Of the levels that can be compared, (+5/+3) differs most: r²SCAN, HSE06 and DD-RSH-CAM put it 48%, 53% and 61% of the way up their gaps, and differ by 13% of the gap. These results aren't independent: the hybrids start from r²SCAN's structures and spins, or from each other's, and try no other charge, and r²SCAN takes HSE06's band edges.", "formation_energy_from_the_elements_in_mid_gap": {"about": "The guest comes from its element at 0 K, and any atom that it replaces returns to its own, so no compound limits their chemical potentials. The Fermi level is in the middle of HSE06's gap, and each method has its own lowest charge there. The elements have r²SCAN's structures and magnetic orders in each method, but for weak moments and moves worth under 0.05 eV, and any change that r²SCAN found in a larger supercell is added in each. Unless it's noted otherwise, the r²SCAN and rev-vdW-DF2 values are VASP's, shifted by our DFT code's difference from it on single points in r²SCAN. The HSE06 value comes from the same code and supercells as its levels, with no dispersion forces. The rev-vdW-DF2 value comes from single points in VASP on r²SCAN's structures and spins, at each charge within 0.5 eV of the lowest in r²SCAN. HSE06's and rev-vdW-DF2's formation energies haven't been checked against measurements. The charge in mid-gap is +3 in r²SCAN, +5 in HSE06, +3 in rev-vdW-DF2.", "r²SCAN": {"program": "VASP, shifted towards our DFT code", "charge": 3, "energy_eV": 0.43}, "HSE06": {"program": "our DFT code", "charge": 5, "energy_eV": 0.01, "by_charge_with_fermi_level_at_valence_band_top_eV": {"+5": -12.35, "+3": -7.16, "+1": -0.84, "−1": 5.83, "−3": 13.09}}, "rev-vdW-DF2": {"program": "VASP, shifted towards our DFT code", "charge": 3, "energy_eV": 0.99}, "agreement": {"on_the_sign": "too near zero to tell", "spread_eV": 0.98, "spread_as_percent_of_the_mean_size": 206}}, "explaining_quantities": {"about": "These are for the first supercell, and the charges that came out stable, except those whose energy is only an estimate. Each functional relaxes from the last one's structure, and stops once it's predicted to gain under 8 meV more (16 in r²SCAN, after its first step), so distances may be a few hundredths of an Å off its own minimum, or still the last one's. One k-point can split bonds that should be equal, by as much as 6% for a soft centre in a narrow gap, and so a splitting of that size doesn't show a real distortion. A guest's move off its site may be false too. Orbitals are Kohn–Sham ones at the supercell's one k-point, which misses the band edges, and count from that functional's own valence-band top with no correction for the cell's charge, so they aren't transition levels. The nearest atoms needn't all be bonded.", "host_band_edges_on_r²SCAN's_structure_with_the_mean_potentials_aligned": {"r²SCAN": {"valence_band_top_eV": 0.0, "conduction_band_bottom_eV": 3.9}, "HSE06": {"valence_band_top_eV": -0.68, "conduction_band_bottom_eV": 4.25}}, "host_static_permittivity_in_r²SCAN_principal_values": [17.3, 17.3, 17.3], "r²SCAN": {"moments_and_shares": "within VASP's atomic spheres", "by_charge": {"+5": {"nearest_atoms_Å": {"O": [1.54, 1.54, 1.54, 1.54]}, "largest_move_of_a_host_atom_Å": 1.18, "the_cell's_moment_μB": 0, "highest_filled_orbital": {"eV": -0.14, "percent_on_the_guest": 0}, "lowest_empty_orbital": {"eV": 3.56, "percent_on_the_guest": 1}}, "+3": {"nearest_atoms_Å": {"O": [1.61, 1.61, 1.61], "La": [2.88]}, "largest_move_of_a_host_atom_Å": 1.16, "the_cell's_moment_μB": 0, "highest_filled_orbital": {"eV": 0.28, "percent_on_the_guest": 22}, "lowest_empty_orbital": {"eV": 3.99, "percent_on_the_guest": 1}}, "+1": {"nearest_atoms_Å": {"O": [1.68, 1.68], "La": [2.86, 2.92]}, "largest_move_of_a_host_atom_Å": 0.56, "the_cell's_moment_μB": 0, "highest_filled_orbital": {"eV": 1.78, "percent_on_the_guest": 35}, "lowest_empty_orbital": {"eV": 4.12, "percent_on_the_guest": 2}}, "-1": {"nearest_atoms_Å": {"O": [1.76], "La": [2.76, 2.97, 3.01]}, "largest_move_of_a_host_atom_Å": 2.76, "the_cell's_moment_μB": 0, "highest_filled_orbital": {"eV": 1.16, "percent_on_the_guest": 40}, "lowest_empty_orbital": {"eV": 3.84, "percent_on_the_guest": 10}}, "-3": {"nearest_atoms_Å": {"La": [2.66, 2.71, 2.75], "O": [2.94, 3.06, 3.32]}, "largest_move_of_a_host_atom_Å": 3.08, "the_cell's_moment_μB": 0, "highest_filled_orbital": {"eV": 1.83, "percent_on_the_guest": 42}, "lowest_empty_orbital": {"eV": 4.15, "percent_on_the_guest": 0}}}}, "HSE06": {"moments_and_shares": "Hirshfeld's and Voronoi's, in our DFT code", "by_charge": {"+5": {"nearest_atoms_Å": {"O": [1.54, 1.54, 1.54, 1.54]}, "largest_move_of_a_host_atom_Å": 1.17, "the_cell's_moment_μB": 0, "highest_filled_orbital": {"eV": -0.13, "percent_on_the_guest": 0}, "lowest_empty_orbital": {"eV": 4.61, "percent_on_the_guest": 1}}, "+3": {"nearest_atoms_Å": {"O": [1.61, 1.61, 1.61], "La": [2.85]}, "largest_move_of_a_host_atom_Å": 1.09, "the_cell's_moment_μB": 0, "highest_filled_orbital": {"eV": 0.5, "percent_on_the_guest": 35}, "lowest_empty_orbital": {"eV": 5.05, "percent_on_the_guest": 0}}, "+1": {"nearest_atoms_Å": {"O": [1.67, 1.67], "La": [2.84, 2.92]}, "largest_move_of_a_host_atom_Å": 0.55, "the_cell's_moment_μB": 0, "highest_filled_orbital": {"eV": 2.05, "percent_on_the_guest": 47}, "lowest_empty_orbital": {"eV": 5.18, "percent_on_the_guest": 5}}, "-1": {"nearest_atoms_Å": {"O": [1.76], "La": [2.76, 2.95, 3.0]}, "largest_move_of_a_host_atom_Å": 2.75, "the_cell's_moment_μB": 0, "highest_filled_orbital": {"eV": 1.45, "percent_on_the_guest": 53}, "lowest_empty_orbital": {"eV": 4.9, "percent_on_the_guest": 20}}, "-3": {"nearest_atoms_Å": {"La": [2.65, 2.71, 2.75], "O": [2.93, 3.05, 3.31]}, "largest_move_of_a_host_atom_Å": 3.08, "the_cell's_moment_μB": 0, "highest_filled_orbital": {"eV": 2.19, "percent_on_the_guest": 55}, "lowest_empty_orbital": {"eV": 5.2, "percent_on_the_guest": 1}}}}, "DD-RSH-CAM": {"moments_and_shares": "Hirshfeld's and Voronoi's, in our DFT code", "by_charge": {"+5": {"nearest_atoms_Å": {"O": [1.52, 1.52, 1.52, 1.52]}, "largest_move_of_a_host_atom_Å": 1.19, "the_cell's_moment_μB": 0, "highest_filled_orbital": {"eV": -0.13, "percent_on_the_guest": 0}, "lowest_empty_orbital": {"eV": 5.89, "percent_on_the_guest": 0}}, "+3": {"nearest_atoms_Å": {"O": [1.59, 1.59, 1.59], "La": [2.83]}, "largest_move_of_a_host_atom_Å": 1.05, "the_cell's_moment_μB": 0, "highest_filled_orbital": {"eV": 0.78, "percent_on_the_guest": 40}, "lowest_empty_orbital": {"eV": 6.32, "percent_on_the_guest": 0}}, "+1": {"nearest_atoms_Å": {"O": [1.64, 1.64], "La": [2.83, 2.92]}, "largest_move_of_a_host_atom_Å": 0.59, "the_cell's_moment_μB": 0, "highest_filled_orbital": {"eV": 2.56, "percent_on_the_guest": 50}, "lowest_empty_orbital": {"eV": 6.5, "percent_on_the_guest": 3}}, "-1": {"nearest_atoms_Å": {"O": [1.73], "La": [2.75, 2.96, 3.0]}, "largest_move_of_a_host_atom_Å": 2.76, "the_cell's_moment_μB": 0, "highest_filled_orbital": {"eV": 1.84, "percent_on_the_guest": 56}, "lowest_empty_orbital": {"eV": 6.23, "percent_on_the_guest": 18}}, "-3": {"nearest_atoms_Å": {"La": [2.65, 2.72, 2.75], "O": [2.93, 3.05, 3.31]}, "largest_move_of_a_host_atom_Å": 3.08, "the_cell's_moment_μB": 0, "highest_filled_orbital": {"eV": 2.58, "percent_on_the_guest": 57}, "lowest_empty_orbital": {"eV": 6.49, "percent_on_the_guest": 1}}}}}, "structure": {"host": {"relaxed_in": "r²SCAN", "relaxed_by": "our DFT code", "cell": {"a": 11.379}, "sites": [["La", "8a", 0, 0, 0], ["La", "24d", 0.2789, 0, 0.25], ["O", "48e", 0.102, 0.1393, 0.6285]], "starting_structure": "a calculated one from the Materials Project"}, "defect_in_r²SCAN": {"supercell_vectors_Å": [[0.0, 0.0, -11.379], [0.0, 11.379, 0.0], [11.379, 0.0, 0.0]], "the_16_nearest_atoms_from_the_guest_by_charge_Å": {"+5": [["O", -0.84, -0.93, 0.89], ["O", -0.85, 0.93, -0.89], ["O", 0.86, 0.88, 0.93], ["O", 0.86, -0.88, -0.93], ["O", -2.12, -1.52, -1.63], ["O", -2.12, 1.52, 1.64], ["La", 3.08, 0.0, 0.01], ["La", -3.16, 0.01, 0.0], ["La", -0.61, 0.17, 3.14], ["La", -0.61, -0.17, -3.14], ["La", -0.57, 3.13, 0.37], ["La", -0.57, -3.14, -0.37], ["O", 1.01, 1.37, -4.01], ["O", 1.01, -1.37, 4.01], ["O", 3.73, 1.47, -1.71], ["O", 3.74, -1.46, 1.72]], "+3": [["O", 0.21, -1.58, 0.23], ["O", -1.58, 0.23, 0.2], ["O", 0.23, 0.21, -1.58], ["La", -1.66, -1.67, -1.66], ["La", -0.87, 1.89, 2.24], ["La", 2.24, -0.87, 1.89], ["La", 1.89, 2.24, -0.87], ["O", 0.15, 3.25, 0.49], ["O", 0.49, 0.14, 3.26], ["O", 3.26, 0.49, 0.15], ["O", -2.57, 0.19, -2.69], ["O", -2.69, -2.57, 0.19], ["O", 0.2, -2.69, -2.57], ["La", -3.49, -1.06, 1.9], ["La", -1.05, 1.9, -3.49], ["La", 1.91, -3.49, -1.06]], "+1": [["O", 0.8, 1.36, 0.57], ["O", 0.8, -0.52, -1.39], ["La", 2.85, 0.15, -0.13], ["La", -0.9, 0.04, 2.78], ["La", -0.91, -2.78, -0.37], ["O", -2.14, -1.6, 1.32], ["La", -0.9, 0.26, -3.04], ["La", -0.9, 3.09, 0.07], ["O", -2.36, 1.62, 1.54], ["O", -2.36, -1.32, -1.84], ["O", -2.09, 1.93, -1.66], ["La", -3.29, 0.16, -0.15], ["O", 3.42, -1.33, 1.61], ["O", 0.75, -1.3, 3.9], ["O", 0.32, -4.0, 1.25], ["O", 3.42, 1.66, -1.89]], "-1": [["O", 0.75, -1.1, -1.16], ["La", 2.75, -0.07, -0.06], ["La", -0.88, 0.08, -2.84], ["La", -0.89, -2.87, -0.26], ["O", -2.04, 1.45, 1.7], ["La", -0.89, -0.21, 2.9], ["La", -0.9, 2.93, 0.17], ["O", -2.14, -1.81, 1.5], ["O", -2.16, 1.81, -1.48], ["O", -2.37, -1.5, -1.77], ["La", -3.41, 0.09, 0.08], ["O", 3.41, -1.51, 1.67], ["O", 3.51, 1.63, 1.36], ["O", 3.42, 1.43, -1.75], ["La", 2.03, -2.56, -2.89], ["O", 0.79, 1.44, -4.04]], "-3": [["La", 2.42, -0.8, -0.77], ["La", -1.26, 2.38, -0.32], ["La", -1.22, -0.66, 2.37], ["O", 0.57, -2.01, -2.06], ["O", -2.59, 0.93, 1.33], ["O", -2.4, 1.14, -1.99], ["La", 1.72, 1.83, 2.21], ["La", -0.97, -0.54, -3.21], ["O", -2.36, -2.3, 0.91], ["O", 3.26, 0.94, 0.72], ["La", -1.02, -3.32, -0.85], ["La", -3.67, -0.48, -0.43], ["O", 0.44, 3.58, 1.09], ["O", 0.08, 0.94, 3.73], ["O", 3.15, -2.17, 1.06], ["O", -2.57, -2.06, -2.27]]}}}, "notes": {"on all the methods": ["Charges from +5 to −3 were calculated, in a supercell of 80 atoms whose images lie 11.4 Å apart. There, at one mean-value k-point, away from Γ, VASP relaxed 146 defect structures with PBEsol, and then, with r²SCAN, the best at each charge that the defect held. A relaxation stops, often at its first step in the second functional, once it is predicted to gain under 4 meV more in the first or 8 meV in the second (16 after its first step), and that gain is counted. One that runs out of steps may have up to 50 meV left. The size correction (after Kumagai and Oba) uses a static permittivity of 17.3. Of the structures in PBEsol, 84 began from random places, at charges of +5, +3, +1, 0, −1, −2 and −3, and nine of these came to no usable end. Where PBEsol left other forms near the best there, the lowest few were relaxed in r²SCAN too. Last, 21 in PBEsol began from the best structure of a nearby charge. That stage, with its finds carried to nearby charges, lowered the first supercell's own state by 0.14 eV at +3, 0.18 eV at −1, 0.87 eV at −2 and 1.59 eV at −3.", "Only its likeliest places and some random ones were calculated, so a lower one may have been missed.", "A guest that takes a host atom's site, and leaves that atom between the others, can count as this defect too, but the search often misses such forms. The values aren't compared with those of the two as separate defects, which may cost less.", "Only the nearest neighbours are listed, so longer bonds may be left out.", "Every value leaves out spin–orbit coupling, which in r²SCAN hardly changes the host's gap.", "The host was relaxed with its symmetry kept. On a coarser k-mesh that both codes took, VASP's gap with the supercell's PAW files differs from our DFT code's in HSE06 by +0.018 eV (+0.4%), and in DD-RSH-CAM by −0.001 eV (+0.0%).", "DD-RSH-CAM's share of exact exchange comes from the electronic permittivity in r²SCAN, and wasn't made self-consistent. Fitted to the screening in the random-phase approximation on r²SCAN's bands, its inverse range is 1.35 Å⁻¹.", "The search can still miss a lower structure. In 91 settled defects of a random sample, twelve further random starting structures at each charge that they held lowered the least energy at some Fermi level by over 0.1 eV in 11, in r²SCAN's first supercell. The median of those falls was 0.4 eV (17% of the gap), and the largest 1.9 eV. Counting unstable charges too, 27 of 424 states fell by over 0.1 eV. This record's values include no such further random structures.", "At a charge of +3 and −1, the stage with random starts replaced the search's earlier state, for a gain of under 0.5 eV. That earlier state didn't go on to any larger supercell or hybrid, where it could be the lower. ", "To scale any error here, 0.1 eV is 2% of this crystal's gap in HSE06. The tests and other runs of ours that the methods' notes cite mostly used earlier builds of the programs."], "on r²SCAN": ["Aligned by the mean electrostatic potential, HSE06's valence-band top lies 0.67 eV below r²SCAN's, and its conduction-band bottom 0.35 eV above r²SCAN's, whose gap is 3.90 eV with the supercell's settings. Unless it is said below, a deep level stays put while those edges move, so its depth changes by that edge's shift.", "With r²SCAN, VASP also relaxed the states that are stable or nearly so in a larger supercell, of 160 atoms whose images lie 16.1 Å apart, and corrected them likewise. That changed their energies by +0.08 eV at +5, +0.06 eV at +4, +0.04 eV at +3, +0.01 eV at +2, −0.01 eV at +1, −0.03 eV at 0, +0.05 eV at −1, −0.01 eV at −2 and −0.15 eV at −3. The results include those changes, while the structures and the relaxation that follows a capture are the first cell's. Any other charge takes the change of the nearest one that was repeated. Counting from the valence-band top, the first cell alone gave (+5/+3) at 2.38 eV; (+3/+1) at 3.14 eV; (+1/−1) at 3.20 eV; (−1/−3) at 3.63 eV. A still larger cell might move (−1/−3) by up to as much again, either way.", "The level (+5/+3) takes more than one electron at once (negative U), and there the charge +4 lies 0.84 eV higher. The level (+3/+1) takes more than one electron at once (negative U), and there the charge +2 lies 0.60 eV higher. The level (+1/−1) takes more than one electron at once (negative U), and there the charge 0 lies 0.37 eV higher. The level (−1/−3) takes more than one electron at once (negative U), and there the charge −2 lies 0.36 eV higher.", "At a charge of −3, it has 3 La at 2.66 to 2.75 Å and 2 O at 2.94 to 3.06 Å, and 2 O atoms have moved 2.6 to 3.1 Å away from it. At a charge of −1, it has 1 O at 1.76 Å, and 2 O atoms have moved 2.6 to 2.8 Å off their sites. At a charge of +1, it has 2 O at 1.68 Å. At a charge of +3, it has 3 O at 1.61 Å, and one La atom has moved 1.2 Å away from it. At a charge of +5, it has 4 O at 1.54 Å, and 2 O atoms have moved 1.2 Å towards it.", "From its element at 0 K, whatever else that would form, it costs 0.62 eV less.", "At a charge of −1 the defect can capture a hole from the valence-band top, which frees 2.87 eV. The atoms then rearrange, by 16.3 amu^½ Å in mass-weighted distance, and give 1.46 eV to phonons, so the emission peaks at 1.41 eV. Of that relaxation, 0.32 eV is the correction for the cell's size, mostly for the ions' polarisation beyond it. The motion and its forces are only those within the cell. An atom moves by 1.5 Å or more, even to the nearest copy of the final structure. Any error in HSE06's gap passes into these energies. So this capture's relaxation probably includes a step from one well to another, which one pair of parabolas doesn't describe, and no phonon energy, Huang–Rhys factor, barrier or width is given. This capture is at the level (0/−1), 2.87 eV above the valence-band top and 2.06 eV below the conduction-band bottom. That isn't among the levels above, since the state at a charge of 0 misses being stable by 0.37 eV where it comes nearest. In that state, with one unpaired electron and 87% of the atoms' spin on one P, two O and one La, it has 2 O at 1.77 to 2.03 Å. The hole is taken from its band's edge, though by this method it first traps itself in this crystal, by 0.36 eV, which would lower the zero-phonon line by as much. In our tests of an earlier version of this method in GaN, emission peaks were 0.15 to 0.9 eV too low, or 4 to 26% of its gap.", "Much of the conduction-band bottom lies on La, whose 4f levels r²SCAN misplaces, so the defect's levels are less sure than usual. At a charge of +5 the correction for the cell's size is 3.0 eV. It takes the charge as a point, and hasn't been tested here at so high a charge, so what rests on that state is less sure than usual.", "O₂ is taken as no richer than at 1000 K and 1 bar, and all else is at 0 K. With the Fermi level less than 2.21 eV above the valence-band top, or less than 0.46 eV below the conduction-band bottom, its energy is below zero, so it would form until it had pushed the Fermi level back.", "The size correction reaches 3.0 eV in the first supercell, so the energy at a charge of +5 and +4 is less sure. HSE06 often makes so wide a gap too narrow, by a few tenths of an eV or, in the widest, by over 2 eV, so levels may lie further from one edge or both than is given, and one just inside the true gap may be missed. The edges' error also passes into the formation energies of charged states, and of those with a shallow or localised carrier.", "The chemical potentials rest on energies at 0 K in r²SCAN, by our DFT code, of the elements, the host and any competing phases, each relaxed within its symmetry and searched for lower magnetic states in small cells. Those phases were picked from lists of known and predicted crystals by earlier calculations and learned potentials' estimates, so one may have been missed. Unmeasured cells that seem to be only the host with a little of the guest weren't counted.", "The potentials depend on a compound of which our lists have no measured structure. If it isn't really so stable, the defect would usually cost less."], "on HSE06": ["Our DFT code then relaxed the perfect cell and nine of the defect's structures in HSE06, on the same lattice. The perfect cell's atoms moved by up to 0.01 Å, which gained 0.01 eV, and the defect's structures were given the same moves beforehand. The valence-band top and the gap of 4.94 eV are HSE06's by our DFT code for the crystal's own cell, whose atoms were relaxed likewise, but on a k-mesh and with its symmetry kept. That widened the gap by 0.02 eV.", "At each structure's end our DFT code searched for a lower electronic state, with the net spin free. The atoms were held in that search, so it can miss a state that is lower only once they have moved. For the states that count it found none more than 0.03 eV lower.", "With r²SCAN, VASP also relaxed the states that are stable or nearly so in a larger supercell, of 160 atoms whose images lie 16.1 Å apart, and corrected them likewise. That changed their energies by +0.08 eV at +5, +0.06 eV at +4, +0.04 eV at +3, +0.01 eV at +2, −0.01 eV at +1, −0.03 eV at 0, +0.05 eV at −1, −0.01 eV at −2 and −0.15 eV at −3. HSE06 wasn't run in that cell, and its energies at those charges are given the same changes. A still larger cell might move a level by up to as much again, either way. Any other charge takes the change of the nearest one that was repeated.", "As the Fermi level rises through the gap, the defect's charge goes from +5 to +3, then +1, then −1, then −3. (+5/+3) lies 2.60 eV above the valence-band top and 2.35 eV below the conduction-band bottom. It takes more than one electron at once (negative U), and there the charge +4 lies 0.73 eV higher. (+3/+1) lies 3.16 eV above the valence-band top and 1.79 eV below the conduction-band bottom. It takes more than one electron at once (negative U), and there the charge +2 lies 0.64 eV higher. (+1/−1) lies 3.34 eV above the valence-band top and 1.61 eV below the conduction-band bottom. It takes more than one electron at once (negative U), and there the charge 0 lies 0.47 eV higher. (−1/−3) lies 3.63 eV above the valence-band top and 1.32 eV below the conduction-band bottom. It takes more than one electron at once (negative U), and there the charge −2 lies 0.44 eV higher.", "Counting from the valence-band top, the study from r²SCAN's energies, in HSE06's gap of 4.92 eV on r²SCAN's structure, has (+5/+3) at 2.37 eV; (+3/+1) at 3.11 eV; (+1/−1) at 3.24 eV; (−1/−3) at 3.53 eV.", "At a charge of −3, it has 3 La at 2.65 to 2.75 Å and 2 O at 2.93 to 3.05 Å, and 2 O atoms have moved 2.6 to 3.1 Å away from it. At a charge of −1, it has 1 O at 1.76 Å, and 2 O atoms have moved 2.6 to 2.8 Å off their sites. At a charge of +1, it has 2 O at 1.67 Å. At a charge of +3, it has 3 O at 1.61 Å, and one La atom has moved 1.1 Å away from it. At a charge of +5, it has 4 O at 1.54 Å, and 2 O atoms have moved 1.2 Å towards it.", "The defect's own relaxation in HSE06 gained 0.03 eV at +5, 0.02 eV at +4, 0.05 eV at +3, 0.02 eV at +2, 0.02 eV at +1, 0.03 eV at 0, 0.02 eV at −1, 0.02 eV at −2 and 0.03 eV at −3.", "The following capture's numbers are only for information, and aren't settled, since one of its two states isn't counted as stable. At a charge of −1 the defect can capture a hole from the valence-band top, which frees 2.87 eV. The atoms then rearrange, by 16.4 amu^½ Å in mass-weighted distance, and give 1.56 eV to phonons, so the emission peaks at 1.31 eV. Of that relaxation, 0.33 eV is the correction for the cell's size, mostly for the ions' polarisation beyond it. The motion and its forces are only those within the cell. An atom moves by 1.5 Å or more, even to the nearest copy of the final structure. Any error in HSE06's gap passes into these energies. So this capture's relaxation probably includes a step from one well to another, which one pair of parabolas doesn't describe, and no phonon energy, Huang–Rhys factor, barrier or width is given. This capture is at the level (0/−1), 2.87 eV above the valence-band top and 2.08 eV below the conduction-band bottom. That isn't among the levels above, since the state at a charge of 0 misses being stable by 0.47 eV where it comes nearest. In that state, with one unpaired electron and 54% of the atoms' spin on one P and one La, it has 2 O at 1.77 to 2.02 Å.", "Much of the conduction-band bottom lies on La, whose 4f levels r²SCAN misplaces, so the defect's levels are less sure than usual. At a charge of +5 the correction for the cell's size is 2.3 eV. It takes the charge as a point, and hasn't been tested here at so high a charge, so what rests on that state is less sure than usual.", "HSE06 often makes so wide a gap too narrow, by a few tenths of an eV or, in the widest, by over 2 eV, so levels may lie further from one edge or both than is given, and one just inside the true gap may be missed."], "on DD-RSH-CAM": ["Our DFT code then relaxed the perfect cell and nine of the defect's structures in DD-RSH-CAM, on the same lattice. The perfect cell's atoms moved by up to 0.01 Å, which gained 0.02 eV, and the defect's structures were given the same moves beforehand. The valence-band top and the gap of 6.22 eV are DD-RSH-CAM's by our DFT code for the crystal's own cell, whose atoms were relaxed likewise, but on a k-mesh and with its symmetry kept. That widened the gap by 0.03 eV. DD-RSH-CAM's share of exact exchange falls from 100% at short range to 25% at long range, which is the inverse of the crystal's electronic permittivity, and is half way between at 0.4 Å.", "At each structure's end our DFT code searched for a lower electronic state, with the net spin free. The atoms were held in that search, so it can miss a state that is lower only once they have moved. For the states that count it found none more than 0.03 eV lower.", "With r²SCAN, VASP also relaxed the states that are stable or nearly so in a larger supercell, of 160 atoms whose images lie 16.1 Å apart, and corrected them likewise. That changed their energies by +0.08 eV at +5, +0.06 eV at +4, +0.04 eV at +3, +0.01 eV at +2, −0.01 eV at +1, −0.03 eV at 0, +0.05 eV at −1, −0.01 eV at −2 and −0.15 eV at −3. DD-RSH-CAM wasn't run in that cell, and its energies at those charges are given the same changes. A still larger cell might move a level by up to as much again, either way. Any other charge takes the change of the nearest one that was repeated.", "As the Fermi level rises through the gap, the defect's charge goes from +5 to +3, then +1, then −1, then −3. (+5/+3) lies 3.81 eV above the valence-band top and 2.41 eV below the conduction-band bottom. It takes more than one electron at once (negative U), and there the charge +4 lies 0.39 eV higher. (+3/+1) lies 4.15 eV above the valence-band top and 2.06 eV below the conduction-band bottom. It takes more than one electron at once (negative U), and there the charge +2 lies 0.65 eV higher. (+1/−1) lies 4.30 eV above the valence-band top and 1.92 eV below the conduction-band bottom. It takes more than one electron at once (negative U), and there the charge 0 lies 0.59 eV higher. (−1/−3) lies 4.58 eV above the valence-band top and 1.64 eV below the conduction-band bottom. It takes more than one electron at once (negative U), and there the charge −2 lies 0.48 eV higher.", "Counting from the valence-band top, the study from r²SCAN's energies, in HSE06's gap of 4.9 eV, has (+5/+3) at 2.37 eV; (+3/+1) at 3.11 eV; (+1/−1) at 3.24 eV; (−1/−3) at 3.53 eV. That puts (+5/+3) 2.56 eV, (+3/+1) 1.82 eV, (+1/−1) 1.69 eV and (−1/−3) 1.40 eV below HSE06's conduction-band bottom.", "At a charge of −3, it has 3 La at 2.65 to 2.75 Å and 2 O at 2.93 to 3.05 Å, and 2 O atoms have moved 2.6 to 3.1 Å away from it. At a charge of −1, it has 1 O at 1.73 Å, and 2 O atoms have moved 2.6 to 2.8 Å off their sites. At a charge of +1, it has 2 O at 1.64 Å. At a charge of +3, it has 3 O at 1.59 Å, and one La atom has moved 1.1 Å away from it. At a charge of +5, it has 4 O at 1.52 Å, and 2 O atoms have moved 1.2 Å towards it.", "The defect's own relaxation in DD-RSH-CAM gained 0.10 eV at +5, 0.10 eV at +4, 0.14 eV at +3, 0.09 eV at +2, 0.07 eV at +1, 0.05 eV at 0, 0.05 eV at −1, 0.05 eV at −2 and 0.05 eV at −3.", "The following capture's numbers are only for information, and aren't settled, since one of its two states isn't counted as stable. At a charge of +3 the defect can capture a hole from the valence-band top, which frees 3.41 eV. The atoms then rearrange, by 18.9 amu^½ Å in mass-weighted distance, and give 3.16 eV to phonons, so the emission peaks at 0.25 eV. Of that relaxation, 0.24 eV is the correction for the cell's size, mostly for the ions' polarisation beyond it. The motion and its forces are only those within the cell. An atom moves by 1.5 Å or more, even to the nearest copy of the final structure. Any error in DD-RSH-CAM's gap passes into these energies. So this capture's relaxation probably includes a step from one well to another, which one pair of parabolas doesn't describe, and no phonon energy, Huang–Rhys factor, barrier or width is given. This capture is at the level (+4/+3), 3.41 eV above the valence-band top and 2.81 eV below the conduction-band bottom. That isn't among the levels above, since the state at a charge of +4 misses being stable by 0.39 eV where it comes nearest. In that state, with one unpaired electron and 51% of the atoms' spin on two La, it has 4 O at 1.52 Å, and 2 O atoms have moved 1.1 to 1.3 Å towards it.", "Much of the conduction-band bottom lies on La, whose 4f levels r²SCAN misplaces, so the defect's levels are less sure than usual. At a charge of +5 the correction for the cell's size is 2.3 eV. It takes the charge as a point, and hasn't been tested here at so high a charge, so what rests on that state is less sure than usual.", "In our tests on oxides of Zn, Cd or main-group metals, DD-RSH-CAM's gap was usually wider than the measured one, in nine of them by 0.7 eV on average. So this gap may be too wide, and levels may lie nearer one edge or both than is given."]}, "run_times": ["HSE06 single point, with a search for lower states, in our DFT code (80 atoms): 20 s on one H100.", "HSE06 relaxation, with a search for lower states, in our DFT code (80 atoms): 20 s on one H100.", "HSE06 band edges of the host in our DFT code (40 atoms): 65 s on 16 vCPUs (Intel Xeon).", "HSE06 relaxation of the host's own cell in our DFT code (40 atoms): 213 s on 8 vCPUs (Intel Xeon).", "HSE06 band edges of the host in our DFT code (40 atoms): 107 s on 8 vCPUs (AMD EPYC).", "HSE06 relaxation, with a search for lower states, in our DFT code, 10 runs (81 atoms): 683 to 4,902 s each on 8 vCPUs (AMD EPYC, Intel Xeon).", "DD-RSH-CAM single point, with a search for lower states, in our DFT code, 2 runs (80 to 81 atoms): 868 to 3,396 s each on 8 vCPUs (AMD EPYC, Intel Xeon).", "DD-RSH-CAM relaxation, with a search for lower states, in our DFT code, 11 runs (80 to 81 atoms): 792 to 14,745 s each on 8 vCPUs (AMD EPYC, Intel Xeon).", "DD-RSH-CAM band edges of the host in our DFT code (40 atoms): 56 s on 16 vCPUs (AMD EPYC).", "DD-RSH-CAM relaxation of the host's own cell in our DFT code (40 atoms): 200 s on 8 vCPUs (AMD EPYC).", "DD-RSH-CAM band edges of the host in our DFT code (40 atoms): 292 s on 8 vCPUs (Intel Xeon).", "HSE06 single point, with a search for lower states, in our DFT code (81 atoms): 4,442 s on 8 vCPUs (Intel Xeon).", "HSE06 single point of a reference in our DFT code (4 atoms): 20 s on 8 vCPUs (AMD EPYC).", "r²SCAN single point, with a search for lower states, in our DFT code, 6 runs (80 to 81 atoms): 75 to 342 s each on 8 vCPUs (AMD EPYC, Intel Xeon).", "r²SCAN single point of a reference in our DFT code (4 atoms): 3 s on 8 vCPUs (AMD EPYC).", "G₀W₀ of the host in our DFT code (40 atoms): 53 s on 16 vCPUs (AMD EPYC).", "G₀W₀ of a doped supercell in our DFT code, 4 runs (81 atoms): 129 to 490 s each on 16 vCPUs (AMD EPYC, Intel Xeon)."]}